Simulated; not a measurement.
{"formula": "NaTlWCl6", "space_group": "P-31c", "property": "band gap", "method": {"name": "HSE06, without phonons or spin–orbit coupling", "program": "dft", "known_error": "In our one test on a magnet of a 4d or 5d metal HSE06's gap was about 2 eV wider than the measured one, and in 44 magnetic insulators of 3d metals it missed by 0.7 eV on average."}, "notes": ["Spin–orbit coupling, which is left out, may narrow this gap.", "In our tests on 202 insulators with thallium, it took 0.15 eV off the gap in the median, and up to 1.0.", "An atomic sphere holds only a third to three quarters of a 4d or 5d ion's spin.", "The remaining notes are on the crystal's structure and ground state.", "The magnetic orders were compared without spin–orbit coupling, which is strong on W, and can change which is lowest.", "r²SCAN+U+rVV10 can choose the wrong magnetic order, or give one to a crystal that really has none."], "caution": "Some of these results are doubtful; see the notes after them.", "values": {"band_gap_eV": 1.38, "gap_type": "indirect", "valence_top_at": "K", "conduction_bottom_at": "Γ", "least_direct_gap_eV": 1.5, "least_direct_gap_at": "K", "band_gap_with_spin_orbit_eV": null, "sizes_of_the_largest_moments_within_atomic_spheres_μB": {"W": 1.22}}, "structure": {"cell": {"a": 6.833, "c": 13}, "sites": [["Na", "2c", "1/3", "2/3", 0.25], ["Tl", "2b", 0, 0, 0], ["W", "2d", "2/3", "1/3", 0.25], ["Cl", "12i", 0.0406, 0.3878, 0.6427]], "relaxed_in": "r²SCAN+U+rVV10 (U = 3 eV on W)", "starting_structure": "a calculated one from the Alexandria database"}, "ground_state": {"method": "r²SCAN+U+rVV10", "program": "dft", "energy_above_hull_meV_per_atom": 61, "band_gap_eV": 1.57, "band_gap_with_spin_orbit_eV": 1.51, "magnetic_order": "antiferromagnetic"}, "notes_on_the_results": {"notes": ["Those differ slightly, which adds to the error of any difference between the runs, and can by itself fail a check.", "HSE06's state is the lower of two that were found with the d or f orbitals filled differently, by 37 meV per atom.", "HSE06 with spin–orbit coupling isn't set up here for magnets. The change that the coupling makes in r²SCAN+U+rVV10 would leave a gap of 1.31 eV, but what it does to this partly filled shell there needn't hold in HSE06.", "The remaining notes are on the crystal's structure and ground state.", "The gap in r²SCAN+U+rVV10 may be too narrow, but a U on Mo or W can also open a gap in a crystal that is really a metal."]}, "run_times": {"this_property": ["HSE06 single point with band energies (18 atoms, 18 k-points, bands at 3 k-points, spin-polarised): 16 min on 16 vCPUs (Intel Xeon).", "PBEsol+U single point (18 atoms, 12 k-points, spin-polarised): 19 s on 4 vCPUs (Intel Xeon).", "PBEsol+U search for the lowest filling of the orbitals (18 atoms, 12 k-points, spin-polarised, light settings): 2.2 min on 4 vCPUs (Intel Xeon).", "PBEsol+U single point (18 atoms, 12 k-points, spin-polarised): 14 s on 4 vCPUs (Intel Xeon).", "HSE06 single point with band energies (18 atoms, 18 k-points, bands at 3 k-points, spin-polarised): 90 s on 32 vCPUs (Intel Xeon).", "Together these used 5.3 vCPU-hours."]}}